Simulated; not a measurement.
{"formula": "Tb3O2(SeO3)2Cl", "space_group": "Pnma", "property": "effective masses", "method": {"name": "r²SCAN without spin–orbit coupling or phonons, as the bare bands' conductivity masses, averaged over each edge's carriers at 300 K", "program": "Our DFT code and BoltzTraP2 26.3.1"}, "notes": ["A carrier's mass is the harmonic mean over directions.", "The distance to the next band is the least at one k-point, among the states within 0.1 eV of the edge.", "Real 4f levels, which are left out, can lie within the gap, and then take the place of a band edge.", "Values are capped at 50 mₑ. A heavier mass is only rough, and the interpolation's noise can make it far too light.", "Coordinates of k are in the reciprocal axes of the conventional cell.", "The remaining notes are on the crystal's structure and ground state.", "Tb is calculated as trivalent, with its 4f electrons held in the core, so their moment and levels are left out. Its PAW file is pslibrary's, regenerated with an added f projector that was set by agreement with VASP.", "Tb's filled 4f level can really lie above the anions' bands, and narrow the gap greatly.", "The gap in r²SCAN is usually too narrow, unless a real 4f level lies inside it."], "caution": "Some of these results are doubtful; see the notes after them.", "values": {"electron_mass_mₑ": 3.5, "electron_masses_by_direction_mₑ": {"along a": 2.4, "along c": 4.5, "along b": 4.9}, "electron_density_of_states_mass_mₑ": 4.5, "effective_density_of_conduction_states_at_300_K_per_cm3": 2.4e+20, "conduction_bottom_at": "near k = (0, 0, 0.22)", "distance_to_the_next_conduction_band_eV": 0.0, "hole_mass_mₑ": 2.5, "hole_masses_by_direction_mₑ": {"along a": 0.88, "along b": 33, "along c": "over 50"}, "hole_density_of_states_mass_mₑ": 5.0, "effective_density_of_valence_states_at_300_K_per_cm3": 2.8e+20, "valence_top_at": "near k = (0, 0, 0.22)", "distance_to_the_next_valence_band_eV": 0.0}, "structure": {"cell": {"a": 5.337, "b": 15.293, "c": 10.73}, "sites": [["Tb", "4c", 0.0289, 0.25, 0.1417], ["Tb", "8d", 0.0105, 0.0761, 0.3663], ["Se", "8d", 0.0425, 0.5983, 0.1259], ["Cl", "4c", 0.0813, 0.25, 0.497], ["O", "8d", 0.1171, 0.0095, 0.8174], ["O", "8d", 0.1223, 0.1284, 0.0018], ["O", "8d", 0.1967, 0.05, 0.5605], ["O", "8d", 0.2304, 0.6582, 0.7515]], "relaxed_in": "r²SCAN", "starting_structure": "a calculated one from the Materials Project"}, "ground_state": {"method": "r²SCAN", "program": "our DFT code", "energy_above_hull_meV_per_atom": 0, "magnetic_order_without_4f_moments": "none"}, "notes_on_the_results": {"notes": ["Holes, whose edge lies at a point near k = (0, 0, 0.22): 0.88 mₑ along a, 33.4 along b and 55 along c, with a harmonic mean of 2.52. Their density-of-states mass, with all bands and valleys, is 5.04 mₑ. At the edge's own wavevector, the next band lies 0.03 eV lower. Among the states within 0.1 eV of the edge, that vertical distance falls to zero."], "on_the_method": {"known_error": "We have no test on bands as narrow as its electrons', whose masses depend strongly on the functional, and whose real carriers often hop as small polarons."}}, "run_times": {"this_property": ["Our DFT code, r²SCAN single point with band energies, 7 runs (56 atoms, 12 k-points): from 17 s (bands at 18 k-points) to 2.9 min (bands at 320 k-points) on 16 vCPUs (AMD EPYC), summing to 11 min.", "BoltzTraP2, band interpolation and Boltzmann transport (56 atoms, 14 bands, 414 irreducible k-points): 8 s on 4 vCPUs (AMD EPYC).", "Together these used 3.0 vCPU-hours."]}}